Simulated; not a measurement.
{"material": "amorphous SiO₂/largely crystalline HfO₂ with an oxide layer of 50% Pb and 50% Ti", "family": "dipole layers between amorphous silica and largely crystalline hafnia", "design": {"dopant": "Ti", "codopant": "Pb", "share": 50}, "added_cations_1e14_per_cm2": {"Pb": 3.63, "Ti": 3.63}, "method": "Learned potentials made this structure. NEP89 quenched the two films, and PET-MAD relaxed them, and then, with every mass set to 25 u, melted the middle of the stack at 5000 K, held it at 3200 K for 4.5 ps, cooled it to 1400 K in 9 ps and then to 100 K, and relaxed it. r²SCAN at 500 eV (PAW, Γ point, dipole correction) then relaxed it for up to 12 steps, towards 0.12 eV/Å. Atoms tagged 0 stayed where the potentials put them, and those tagged 2 moved as one body. The undoped stacks' and crystalline oxides' values were calculated beforehand in the DFT code, with the same PAW files. A threshold shift is the vacuum step of a blank, which is the same stack with a layer of HfO₂, less this stack's.", "check_against_measurements": "This method missed its check: for six elements, differences between mean shifts were 0.32 V off, where 0.25 was allowed and predicting no change gives 0.44. That supports a large change's direction, and not its size. The other quantities are unchecked. No measured shift was compared for Pb. Measured with Ti alone, in other stacks: about +0.25 V for 1 nm of its oxide (Maeng et al., Applied Physics Letters 96, 082905, 2010).", "limits": "There is no silicon channel, gate metal or fixed charge, and the layer was put at the interface by hand. The potentials have no explicit long-range electrostatics. PET-MAD's energies favour large dipoles more than r²SCAN's do, so it probably exaggerates differences between layers. The slab's free faces can set its gap. The melt's height is fixed by an assumed volume for each oxide, which the added thickness mostly repeats.", "note": "This is one small glass. Its step scatters from glass to glass by 0.6 to 1.2 V, depending on the layer, so only the mean of many is a prediction. A state's shares are as the DFT code divides it among the atoms, and another division would give other shares.", "zero_of_the_shifts": "The blank only adds HfO₂ to HfO₂, which should shift nothing, yet its vacuum step lies 0.26 ± 0.05 V from that of the stack with no layer, for an unknown cause. So the zero of these shifts is unsure by about that much, and those from the blank were mostly more negative than the measured ones.", "threshold_shift_of_all_cells_V": {"mean": -0.456, "standard_error": 0.061, "cells": 127, "mean_from_the_stack_with_no_layer": -0.196}, "r2SCAN": {"vacuum_step_hafnia_less_silica_eV": -1.064, "slab_gap_eV": 3.326, "highest_filled_state_shares": {"O": 0.95, "Si": 0.0, "Hf": 0.05, "Pb": 0.0, "Ti": 0.0}, "lowest_empty_state_shares": {"O": 0.21, "Si": 0.0, "Hf": 0.05, "Pb": 0.01, "Ti": 0.73}, "threshold_shift_V": -0.559, "largest_force_left_eV_per_angstrom": 0.376, "dopants": {"Pb": {"effective_coordination_number": 4.16, "oxygen_bond_angstrom": 2.408, "share_of_its_oxygens_on_Si": 0.33, "share_of_its_oxygens_on_Hf": 0.61}, "Ti": {"effective_coordination_number": 4.38, "oxygen_bond_angstrom": 1.87, "share_of_its_oxygens_on_Si": 0.07, "share_of_its_oxygens_on_Hf": 0.67}}, "Si_O_Si_bridges": 44, "oxygens_on_one_Si": 8, "O_O_bonds": 0}, "structure_from_the_learned_potentials": {"cell_angstrom": [10.5, 10.5, 29.0], "elements": "O Si O Si O O O Si Si Si Si O O O O O O O Si O O O O O O O O Si Si O O O Si Si Si Si O O O O O Si O Si Si O O Si O O O Si Si Si O O Si O O O O O O O O O O Si Si O O Si O O O O Hf O Hf O Hf O O O O O O O Hf O O O O Hf O Hf Hf Hf Hf Hf O O O O O O O O Hf Hf O O O O O O O O Hf Hf O O Hf O Hf O O Hf O Hf O Hf O O Hf O Hf O Hf Hf O Hf O O O O O Pb O Ti O O Ti Pb O Ti Pb Ti Pb O O O O O", "tags": "11100011011101111000110011011101001011001111000111100000000100000100000112211211111112122112122122112222121111211122211212222222211211212212112211111111111111111111", "positions_angstrom": [[8.974, 7.103, 11.818], [1.767, 3.329, 10.929], [6.612, 2.37, 9.818], [8.991, 2.382, 6.244], [5.299, 9.043, 7.144], [9.316, 6.219, 5.158], [2.046, 0.957, 12.912], [9.525, 1.727, 11.076], [4.609, 7.704, 7.727], [2.028, 7.567, 12.276], [6.66, 2.6, 11.426], [1.845, 10.415, 10.38], [9.418, 9.768, 7.506], [0.239, 2.762, 10.819], [7.063, 5.352, 9.526], [3.388, 7.987, 11.569], [1.954, 4.358, 9.666], [3.86, 3.095, 8.032], [1.38, 1.75, 6.603], [6.755, 5.609, 5.151], [4.39, 5.093, 9.47], [4.644, 7.84, 9.308], [10.026, 8.776, 5.157], [5.055, 3.831, 5.892], [5.957, 4.099, 11.48], [8.882, 1.079, 9.723], [8.08, 2.36, 7.598], [4.853, 8.018, 10.901], [10.127, 6.981, 10.678], [8.407, 7.662, 14.397], [10.437, 7.407, 7.356], [8.268, 2.469, 11.829], [5.292, 5.45, 5.824], [2.692, 6.386, 6.175], [2.652, 0.947, 9.378], [8.342, 5.941, 8.784], [5.519, 6.564, 11.331], [9.677, 5.756, 9.692], [0.071, 2.704, 6.517], [8.96, 0.892, 5.54], [1.069, 6.683, 11.304], [1.233, 10.462, 11.909], [2.306, 6.648, 13.571], [8.704, 6.501, 13.302], [9.948, 10.167, 6.008], [8.339, 5.241, 7.343], [8.464, 3.611, 5.325], [7.571, 1.498, 8.855], [10.176, 0.479, 11.896], [1.24, 8.971, 12.589], [1.982, 3.973, 12.422], [4.161, 2.634, 6.51], [5.199, 0.071, 7.658], [8.218, 5.172, 5.724], [0.951, 0.298, 6.005], [2.693, 2.35, 5.838], [10.4, 7.28, 5.725], [2.547, 5.174, 7.269], [3.906, 0.121, 8.637], [10.272, 8.386, 9.827], [8.208, 7.57, 8.625], [5.4, 6.366, 7.191], [3.919, 6.022, 5.141], [6.625, 0.3, 8.366], [1.715, 1.569, 8.167], [2.876, 2.177, 10.465], [4.995, 1.237, 6.532], [9.597, 8.398, 8.356], [3.162, 4.442, 8.596], [3.12, 7.67, 7.069], [1.366, 6.71, 5.324], [5.721, 5.276, 10.359], [0.282, 6.1, 20.117], [1.813, 9.712, 23.854], [1.814, 6.214, 23.859], [7.565, 6.14, 16.834], [4.142, 7.959, 19.739], [1.811, 2.711, 23.855], [3.942, 4.423, 19.774], [4.294, 0.129, 14.49], [1.28, 2.464, 17.124], [2.892, 9.445, 19.744], [5.636, 7.831, 18.292], [3.191, 8.698, 16.659], [8.281, 6.371, 19.7], [4.218, 4.464, 21.845], [5.699, 9.261, 11.361], [9.467, 4.47, 21.844], [2.964, 7.962, 23.43], [2.969, 6.224, 19.21], [7.76, 3.956, 18.681], [9.471, 7.962, 21.846], [0.613, 3.453, 15.416], [2.96, 0.962, 23.427], [6.738, 0.964, 22.042], [9.882, 1.002, 19.345], [0.378, 9.712, 22.325], [5.628, 6.214, 22.329], [3.269, 0.911, 19.805], [9.71, 7.966, 19.619], [9.464, 0.968, 21.842], [1.493, 4.464, 22.04], [9.504, 9.716, 23.793], [9.502, 2.716, 23.795], [5.346, 6.145, 20.27], [9.506, 6.214, 23.801], [8.344, 9.086, 18.735], [7.628, 1.197, 18.962], [1.205, 4.939, 14.225], [1.4, 5.872, 17.967], [6.742, 4.465, 22.039], [3.628, 3.174, 14.814], [0.416, 7.627, 17.996], [4.922, 1.069, 18.671], [4.214, 0.963, 21.845], [7.065, 6.213, 23.858], [4.255, 9.715, 23.803], [1.452, 1.139, 18.724], [6.647, 6.065, 18.594], [8.209, 0.964, 23.427], [10.251, 2.741, 20.206], [4.255, 6.211, 23.798], [8.214, 7.963, 23.429], [1.498, 7.963, 22.039], [2.96, 4.461, 23.429], [7.062, 2.716, 23.856], [6.745, 7.962, 22.041], [5.624, 2.715, 22.329], [7.064, 9.712, 23.856], [9.408, 4.566, 19.756], [0.031, 9.743, 20.187], [5.626, 9.712, 22.33], [5.229, 5.228, 15.467], [5.532, 9.496, 20.251], [0.375, 2.714, 22.326], [2.802, 3.912, 17.49], [8.212, 4.464, 23.428], [1.489, 0.963, 22.038], [6.75, 6.707, 15.149], [0.377, 6.215, 22.329], [0.042, 4.393, 18.021], [6.539, 9.903, 18.573], [4.22, 7.969, 21.848], [4.252, 2.713, 23.797], [7.335, 5.616, 13.547], [2.101, 1.124, 15.882], [5.784, 1.712, 12.396], [4.429, 4.904, 13.251], [5.917, 2.681, 16.754], [4.567, 3.853, 16.442], [1.484, 6.066, 15.984], [9.851, 1.814, 17.45], [6.325, 2.508, 18.638], [6.466, 10.236, 13.143], [5.347, 8.026, 14.726], [4.619, 9.303, 15.792], [1.135, 8.446, 15.89], [3.026, 1.423, 14.389], [8.764, 3.617, 16.404], [2.849, 2.863, 20.108], [6.048, 9.953, 16.666], [9.979, 5.57, 13.699], [5.569, 3.053, 20.204], [5.213, 4.604, 18.162]]}, "structure_after_r2SCAN": {"cell_angstrom": [10.5, 10.5, 29.0], "elements": "O Si O Si O O O Si Si Si Si O O O O O O O Si O O O O O O O O Si Si O O O Si Si Si Si O O O O O Si O Si Si O O Si O O O Si Si Si O O Si O O O O O O O O O O Si Si O O Si O O O O Hf O Hf O Hf O O O O O O O Hf O O O O Hf O Hf Hf Hf Hf Hf O O O O O O O O Hf Hf O O O O O O O O Hf Hf O O Hf O Hf O O Hf O Hf O Hf O O Hf O Hf O Hf Hf O Hf O O O O O Pb O Ti O O Ti Pb O Ti Pb Ti Pb O O O O O", "tags": "11100011011101111000110011011101001011001111000111100000000100000100000112211211111112122112122122112222121111211122211212222222211211212212112211111111111111111111", "positions_angstrom": [[9.234, 6.965, 11.963], [1.797, 3.263, 10.843], [6.646, 2.371, 9.835], [8.991, 2.382, 6.244], [5.299, 9.043, 7.144], [9.316, 6.219, 5.158], [2.304, 0.777, 12.76], [9.563, 1.708, 11.062], [4.609, 7.704, 7.727], [2.042, 7.514, 12.195], [6.699, 2.592, 11.444], [1.815, 10.346, 10.283], [9.418, 9.768, 7.506], [0.257, 2.736, 10.729], [7.08, 5.3, 9.519], [3.492, 7.946, 11.688], [1.937, 4.32, 9.617], [3.86, 3.095, 8.032], [1.38, 1.75, 6.603], [6.755, 5.609, 5.151], [4.396, 5.057, 9.49], [4.568, 7.808, 9.308], [10.026, 8.776, 5.157], [5.055, 3.831, 5.892], [5.979, 4.071, 11.517], [8.872, 1.032, 9.742], [8.08, 2.36, 7.598], [4.886, 7.988, 10.877], [10.206, 6.937, 10.664], [8.854, 7.396, 14.608], [10.437, 7.407, 7.356], [8.326, 2.473, 11.83], [5.292, 5.45, 5.824], [2.692, 6.386, 6.175], [2.644, 0.906, 9.344], [8.342, 5.941, 8.784], [5.588, 6.546, 11.283], [9.679, 5.746, 9.682], [0.071, 2.704, 6.517], [8.96, 0.892, 5.54], [1.23, 6.666, 11.079], [1.29, 10.396, 11.842], [2.131, 6.607, 13.521], [8.917, 6.278, 13.412], [9.948, 10.167, 6.008], [8.339, 5.241, 7.343], [8.464, 3.611, 5.325], [7.58, 1.492, 8.858], [10.264, 0.512, 11.922], [1.216, 8.896, 12.474], [2.068, 3.867, 12.31], [4.161, 2.634, 6.51], [5.199, 0.071, 7.658], [8.218, 5.172, 5.724], [0.951, 0.298, 6.005], [2.693, 2.35, 5.838], [10.4, 7.28, 5.725], [2.547, 5.174, 7.269], [3.906, 0.121, 8.637], [10.231, 8.374, 9.846], [8.208, 7.57, 8.625], [5.4, 6.366, 7.191], [3.919, 6.022, 5.141], [6.625, 0.3, 8.366], [1.715, 1.569, 8.167], [2.902, 2.116, 10.416], [4.995, 1.237, 6.532], [9.597, 8.398, 8.356], [3.162, 4.442, 8.596], [3.12, 7.67, 7.069], [1.366, 6.71, 5.324], [5.742, 5.212, 10.362], [0.724, 5.28, 19.786], [2.251, 8.864, 23.503], [2.252, 5.366, 23.507], [8.144, 5.532, 16.658], [4.653, 7.124, 19.397], [2.25, 1.864, 23.503], [4.326, 3.582, 19.45], [4.769, -0.233, 14.189], [1.676, 1.848, 16.879], [3.394, 8.616, 19.393], [6.127, 6.956, 17.898], [3.544, 8.292, 16.312], [8.717, 5.544, 19.447], [4.656, 3.616, 21.494], [5.759, 9.238, 11.234], [9.906, 3.622, 21.492], [3.402, 7.115, 23.079], [3.423, 5.463, 18.972], [8.183, 3.168, 18.356], [9.91, 7.114, 21.494], [0.926, 2.952, 15.164], [3.398, 0.114, 23.076], [7.177, 0.117, 21.69], [10.307, 0.145, 18.922], [0.816, 8.864, 21.974], [6.067, 5.366, 21.978], [3.726, 0.069, 19.382], [10.095, 7.18, 19.311], [9.903, 0.121, 21.491], [1.931, 3.616, 21.689], [9.942, 8.868, 23.442], [9.94, 1.869, 23.443], [5.802, 5.327, 19.937], [9.944, 5.366, 23.449], [8.824, 8.436, 18.422], [8.004, 0.435, 18.471], [1.381, 4.574, 14.08], [1.837, 5.164, 17.764], [7.181, 3.617, 21.688], [4.028, 2.877, 14.552], [0.796, 6.888, 17.734], [5.35, 0.15, 18.154], [4.652, 0.116, 21.493], [7.503, 5.366, 23.506], [4.693, 8.867, 23.451], [1.88, 0.314, 18.31], [7.136, 5.145, 18.314], [8.648, 0.116, 23.075], [10.649, 1.877, 19.827], [4.693, 5.364, 23.447], [8.652, 7.115, 23.077], [1.936, 7.115, 21.687], [3.399, 3.614, 23.077], [7.5, 1.868, 23.504], [7.183, 7.114, 21.689], [6.063, 1.867, 21.977], [7.502, 8.865, 23.504], [9.85, 3.725, 19.417], [0.496, 8.92, 19.848], [6.064, 8.865, 21.978], [5.671, 4.896, 15.594], [6.058, 8.655, 19.874], [0.813, 1.866, 21.974], [3.222, 3.306, 17.279], [8.65, 3.616, 23.077], [1.927, 0.115, 21.687], [7.128, 6.7, 15.452], [0.815, 5.367, 21.978], [0.506, 3.636, 17.721], [6.975, 9.127, 18.181], [4.658, 7.122, 21.496], [4.69, 1.866, 23.446], [7.412, 5.673, 13.624], [2.647, 0.743, 15.555], [5.904, 1.606, 12.396], [4.802, 5.382, 13.458], [6.231, 2.0, 16.339], [4.957, 3.338, 16.142], [2.015, 5.5, 15.807], [10.285, 1.085, 17.072], [6.682, 1.746, 18.201], [6.79, 10.145, 12.894], [5.41, 7.435, 14.396], [4.913, 8.836, 15.396], [1.426, 7.854, 15.645], [3.523, 1.15, 14.072], [9.187, 2.926, 15.962], [3.235, 2.004, 19.726], [6.648, 8.749, 16.181], [10.053, 5.143, 13.731], [5.928, 2.099, 19.842], [5.683, 3.697, 17.955]]}, "run_times": ["melt and quench of 2 cells with the learned potential PET-MAD, 64 runs (164 atoms): 3,334 to 6,077 s each on 4 vCPUs (AMD EPYC).", "r²SCAN relaxation, 127 runs (164 atoms): 115 to 1,108 s each on 16 vCPUs (AMD EPYC, Intel Xeon).", "HSE06 single point, 4 runs (164 atoms): 477 to 693 s each on 16 vCPUs (AMD EPYC)."]}